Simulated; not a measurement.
{"formula": "NaTl2Cu2F7", "space_group": "I4/mmm", "property": "magnetic ground state among collinear orders", "method": {"name": "r²SCAN", "program": "dft", "known_error": "On oxides and halides that come out as metals without a U in our tests, it told rightly whether a magnet has a net moment or is an antiferromagnet in 25 of 44, and gave moments to 32 of 38 that have no magnetic order. Its competing phases and elements may have used any of our builds. Put on one zero, their energies agreed within 0.13 meV per atom in nine of ten, but about one magnetic run in fifty ended in another state."}, "notes": ["The moments are spins alone, and a site's is that within a sphere whose radius is about 0.4 of its atom's shortest bond.", "A label such as F2 counts that element's sites, in the structure's order.", "The values with spin–orbit coupling rest on a further run, with no atom moved and the spins started along c. All the others leave it out.", "Without a U, r²SCAN can turn an insulating oxide or halide with moments into a metal.", "r²SCAN can give a metal moments that are too large, or that the real one lacks, and can choose the wrong order."], "caution": "Some of these results are doubtful; see the notes after them.", "values": {"magnetic_order": "antiferromagnetic", "kind_of_order_is_decided_in_this_method": true, "net_moment_μB_per_formula_unit": 0.0, "site_moments_μB": {"Cu": [0.74, -0.74], "F2": [0.06, -0.06], "F3": [0.06, -0.06]}, "with_spin_orbit": {"sizes_of_spin_moments_μB": {"Cu": 0.74}}, "without_it_on_the_same_k_points": {"sizes_of_spin_moments_μB": {"Cu": 0.74}}, "list_of_orders": [{"order": "the ground state's order (spins opposed in all of the Cu–Cu pairs at 3.84 Å, none at 4.06 Å and none at 7.46 Å)", "energy_meV_per_magnetic_atom": -19.0}, {"order": "spins opposed in all of the Cu–Cu pairs at 3.84 Å, none at 4.06 Å and all at 7.46 Å", "energy_meV_per_magnetic_atom": -18.8}, {"order": "parallel spins", "energy_meV_per_magnetic_atom": 0}, {"order": "spins opposed in none of the Cu–Cu pairs at 3.84 Å, none at 4.06 Å and all at 7.46 Å", "energy_meV_per_magnetic_atom": 0.2}, {"order": "spins opposed in all of the Cu–Cu pairs at 3.84 Å, all at 4.06 Å and half at 7.46 Å", "energy_meV_per_magnetic_atom": 39}]}, "structure": {"cell": {"a": 4.079, "c": 21.278}, "sites": [["Na", "2a", 0, 0, 0], ["Tl", "4e", 0, 0, 0.1806], ["Cu", "4e", 0, 0, 0.4106], ["F", "2b", 0, 0, 0.5], ["F", "4e", 0, 0, 0.3206], ["F", "8g", 0, 0.5, 0.0853]], "relaxed_in": "r²SCAN", "starting_structure": "a calculated one from the Alexandria database"}, "ground_state": {"method": "r²SCAN", "program": "dft", "energy_above_hull_meV_per_atom": 51}, "notes_on_the_results": {"notes": ["By their coarse meshes of k-points, the list's energies can be several meV off.", "Spins are opposed in all of the Cu–Cu pairs at 3.80 Å and in none at 4.08 Å. The spins form (001) layers 3.8 to 6.8 Å apart, two up and two down. The pairs that F bridges at over 140° are Cu–F–Cu at 3.80 Å (180°), all opposed; and Cu–F–Cu at 4.08 Å (175°), all parallel.", "This is the lowest state found from nine collinear starts. The list's distances and energies, per Cu, are from rougher runs with fewer k-points, on the structure relaxed from parallel spins. With the two compared states relaxed and with the full k-points, this state lies 23 meV per Cu below parallel spins. The list leaves out further states, from +25 up.", "The Cu ions lie on a symmetry axis and, by a rough count from the net moment, may have their d level partly filled, and no run started from a Jahn–Teller distortion that alternates from ion to ion. So r²SCAN could have missed a gap that needs such a distortion, or an order of the orbitals or charges."]}}